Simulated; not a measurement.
{"formula": "Ho2NiAs2", "space_group": "P6_3/mmc", "property": "orbital make-up of the electronic states", "method": {"name": "r²SCAN, with Löwdin's projections of the states", "program": "our DFT code", "known_error": "In our tests on 61 crystals, our DFT code and VASP agreed within 0.05 eV on a centre and 1 point on a share nine times in ten, but another choice of orbitals often changes a share by 10 to 60% of itself, and typically moves a centre by 0.1 eV, or by 0.3 for an early metal's d and 0.7 for a metal's p."}, "notes": ["Our DFT code projects the states on free atoms' orbitals, made orthogonal by Löwdin's method, and our own script averages over energy, so counts and shares are approximate.", "A shell's centre is the mean energy of the middle 80% of its filled states, over all its element's atoms, and its marks are the means around their 10% and 90% points. Its count includes its share of the bonds, so a formally empty shell has one too.", "Energies are from the Fermi level, and states are counted down to −12 eV, or −17 for Ho 5d, As 4s and As 4p. A shell may have gaps between its marks, so its centre is a mean and needn't be a level. Weight in a distant band can pull a mark far out, and the centre too.", "Densities of states are of both spins, and are converged to about 5%, except beside narrow peaks and in dips. Those at the Fermi level are averaged over about 0.1 eV, so beside a steep edge they take in its tail.", "The rest of the states lies in shells that aren't named, such as most elements' outer s, or in no orbital, as between the atoms. Most metals' empty p shells aren't projected on, so their neighbours' counts and shares take in part of that weight.", "The d shell of Ho is wide enough to take in part of the neighbours' states, so its weight in the filled states and at the Fermi level can be too high.", "The remaining notes are on the crystal's structure and ground state.", "Ho is calculated as trivalent, with its 4f electrons held in the core, so their moment and levels are left out. Its PAW file is pslibrary's, regenerated with an added f projector that was set by agreement with VASP."], "values": {"filled_shells": {"Ho 5d": {"electrons_per_atom": 2.1, "centre_eV": null, "lower_mark_eV": null, "upper_mark_eV": -0.9}, "Ni 3d": {"electrons_per_atom": 9.0, "centre_eV": -1.7, "lower_mark_eV": -3.5, "upper_mark_eV": -0.8}, "As 4s": {"electrons_per_atom": 1.5, "centre_eV": -11.29, "lower_mark_eV": -12.2, "upper_mark_eV": -9.6}, "As 4p": {"electrons_per_atom": 3.9, "centre_eV": -3.28, "lower_mark_eV": -5.2, "upper_mark_eV": -1.2}}, "states_at_the_fermi_level_per_eV_per_atom": 0.22, "mean_states_per_eV_per_atom_in_ranges_from_the_fermi_level": {"−1.5 to 0 eV": 0.74, "−0.3 to 0 eV": 0.17, "0 to 0.3 eV": 0.29, "0 to 1.5 eV": 0.28}, "shares_at_the_fermi_level_percent": {"Ho 5d": 58, "Ni 3d": 22, "As 4p": 13, "the rest": 8}, "states_at_the_fermi_level_per_eV_per_atom_of_its_element": {"Ho 5d": 0.32, "Ni 3d": 0.24, "As 4s": 0.001, "As 4p": 0.07}}, "structure": {"cell": {"a": 4.06, "c": 14.126}, "sites": [["Ho", "4f", "1/3", "2/3", 0.6175], ["Ni", "2b", 0, 0, 0.25], ["As", "2a", 0, 0, 0], ["As", "2c", "1/3", "2/3", 0.25]], "relaxed_in": "r²SCAN", "starting_structure": "a calculated one from the Materials Project"}, "ground_state": {"method": "r²SCAN", "program": "our DFT code", "energy_above_hull_meV_per_atom": 27, "magnetic_order_without_4f_moments": "none"}, "notes_on_the_results": {"notes": ["Part of Ho 5d lies far down, among the s bands, which pull its lower mark down to −9.3 eV, and can pull its centre too, which comes out at −3.21 eV, so neither is given as a value.", "Within 1.5 eV of the Fermi level the density of states, per eV and atom and averaged over about 0.1 eV, is highest (1.73) at −0.75 eV. It stays above half of that from −0.97 to −0.63 eV. Within 1.5 eV of the Fermi level it is lowest (0.13) at +1.30 eV."]}, "run_times": {"this_property": ["Our DFT code, r²SCAN single point with density of states (10 atoms, 300 k-points, 1,805-point k-mesh for the density of states): 16 s on 16 vCPUs (AMD EPYC)."]}}